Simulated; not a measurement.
{"formula": "ZrRhGe", "space_group": "P-62m", "property": "optical response and colour of a metal", "method": {"name": "r²SCAN", "program": "dft", "known_error": "In our tests on 21 metals, its reflectance near 633 nm missed the measured one by 4 percentage points in the median, but by 19 to 28 in copper, TiN and AuAl₂, and in an earlier test by 38 in VN."}, "notes": ["The spectrum is that of independent particles, without local fields or spin–orbit coupling. The free electrons' damping isn't calculated, but taken as 0.1 eV. The transitions between bands are smeared by 0.1 eV, and their lifetimes, which would smooth peaks and dips, are left out.", "A reflectance is a flat surface's at normal incidence, and the colour is that of its mirror reflection in daylight. They and ε are means over polarisations. The film is free-standing and has that mean ε, and the sunlight is AM1.5G. The sphere is far smaller than the wavelength, and a value for a range is a mean over photon energy.", "The lowest plasmon is taken as the first energy at which ε₁ rises through zero with an ε₂ under 2, or under 5 if that zero is sharp. The strongest peak of energy loss can lie far higher. Over 8 eV ε₁ often grazes zero, so the plasmon can be many eV wide, and another zero could have counted. Its energy hasn't been tested against measurement."], "caution": "The crystal's structure or ground state is in some doubt; see the notes after the results.", "values": {"unscreened_plasma_energy_of_free_electrons_eV": 2.7, "least_unscreened_plasma_energy_over_polarisations_eV": 2.3, "polarisation_of_plasmon_and_onset": "along c", "lowest_plasmon_eV": 18.59, "interband_onset_eV": null, "reflectance_percent": {"450 nm": 50, "550 nm": 51, "633 nm": 50, "650 nm": 50}, "permittivity_at_633_nm": {"ε1": 8.2, "ε2": 20}, "interband_ε2": {"0.5 eV": 43, "0.75 eV": 26, "1 eV": 23, "1.25 eV": 26, "1.5 eV": 25, "2 eV": 19, "3 eV": 18, "5 eV": 9.7}, "colour_CIELAB": {"L*": 76, "a*": -2, "b*": 0, "C*": 2}, "sunlight_absorbed_by_an_opaque_piece_percent": 48, "daylight_through_a_10_nm_film_percent": 21, "width_of_hyperbolic_range_eV": 0.0, "absorption_of_a_small_sphere_in_water_um2_per_um3": {"400 to 700 nm": 11, "700 to 1350 nm": 4.3}, "mean_interband_ε2_from_800_to_2500_nm": 27}, "structure": {"cell": {"a": 6.603, "c": 3.965}, "sites": [["Zr", "3f", 0.4252, 0, 0], ["Rh", "3g", 0.7543, 0, 0.5], ["Ge", "1a", 0, 0, 0], ["Ge", "2d", "1/3", "2/3", 0.5]], "relaxed_in": "r²SCAN", "starting_structure": "a calculated one from the Open Quantum Materials Database"}, "ground_state": {"method": "r²SCAN", "program": "dft", "energy_above_hull_meV_per_atom": 18, "magnetic_order": "none"}, "notes_on_the_results": {"notes": ["The free electrons' plasma energy is 2.70 eV (2.3 across c and 3.4 along c). The plasmon is given for light polarised along c, where the crystal conducts best. That polarisation's ε₁ first rises through zero at 0.89 eV, but with an ε₂ of 24 that is too damped to count as a plasmon. The lowest zero that is sharp, or has little loss, is the plasmon at 18.59 eV.", "For light polarised along c, the ε₂ of the transitions between bands is already over 1 at 0.3 eV, the lowest energy that is looked at, so no onset is given. A clear window, in which it stays under 1 just above the plasmon, is looked for only where the plasmon lies under 5 eV.", "At 633 nm, depending on the polarisation, it reflects 49% across c and 51% along c, a contrast of 2 points.", "The absorption of a small sphere of it in water has no strong, clear peak between 0.5 and 5 eV, but rises to 50 μm² per μm³ by 5 eV. The sphere's plasmon needs ε₁ near −3.5 and a small ε₂.", "From 3.06 eV to 3.67 eV, ε₁ is negative for one polarisation and positive for another, and that is the widest of several such stretches. But to count as hyperbolic it has to be larger in size than ε₂ in both, and no such range is 0.05 eV wide. Within that stretch it comes nearest at 3.32 eV, where ε is −2.9 + 16i across c and 4.1 + 13i along c.", "The remaining notes are on the crystal's structure and ground state.", "The crystal lies 18 meV per atom above another structure of this formula, one from the Materials Project in space group Pnma."]}, "run_times": {"this_property": ["r²SCAN single point with independent-particle optics (9 atoms, 539 k-points, 141 bands, k·p interpolation between the k-points): 96 s on 4 vCPUs (Intel Xeon)."]}}